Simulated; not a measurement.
{"formula": "Sc3RuZn2", "space_group": "P4/mmm", "property": "surface energy and work function", "of": {"face": "(0 0 1)", "terminations": ["Zn, with Sc at 1.71 Å and Zn at 3.43 Å beneath it as cut", "Sc, with Ru at 1.51 Å beneath it as cut"]}, "method": {"name": "r²SCAN on a slab", "program": "dft", "known_error": "In our r²SCAN tests, work functions were 0.2 eV too low on average and up to 0.7 (37 faces of 16 crystals), and five elements' mean surface energies within 21% of measurement; compounds' are untested."}, "notes": ["The surface stress is rough: in our test on one face of a metal, it went from 0.8 to 1.9 N/m with the mesh and the thickness.", "The cut breaks 37.1 Sc–Zn (2.89 Å), 9.3 Ru–Zn (3.24 Å) and 9.3 Sc–Sc (3.44 Å) bonds per nm², for the two new faces together.", "The slab's two sides differ, so its energy and stress are their means, and any pair of numbers is in the order of the terminations.", "The slab is bare and stoichiometric. A learned potential (PET-OMat) chose its cut and starting positions, from which r²SCAN relaxed it, with its middle held. A reconstruction may have been missed, and no other thickness was tried."], "values": {"mean_surface_energy_J_per_m2": 1.36, "work_function_eV": [4.15, 3.14], "mean_tensile_surface_stress_averaged_over_directions_N_per_m": 1.9, "outer_atoms_move_out_from_slab_middle_A": [{"Zn": -0.02}, {"Sc": -0.01}]}, "structure": {"cell": {"a": 3.282, "c": 9.913}, "sites": [["Sc", "1a", 0, 0, 0], ["Sc", "2g", 0, 0, 0.3475], ["Ru", "1d", 0.5, 0.5, 0.5], ["Zn", "2h", 0.5, 0.5, 0.173]], "relaxed_in": "r²SCAN", "starting_structure": "a calculated one from the Alexandria database", "slab": {"atoms": 12, "thickness_A": 19.8, "surface_cell": {"a": 3.28, "b": 3.28, "gamma": 90.0}}}, "ground_state": {"method": "r²SCAN", "program": "dft", "energy_above_hull_meV_per_atom": 0, "magnetic_order": "none"}, "run_times": {"this_property": ["The learned potential PET-OMat, first guess at the structure, which DFT may not use (6 atoms): 7 s on 4 vCPUs (AMD EPYC).", "The learned potential PET-OMat, screening and relaxations of candidate slabs, 3 runs (at most 112 atoms): from 36 s (1 face) to 3.6 min (14 faces) on 16 vCPUs, summing to 5.1 min.", "r²SCAN relaxation in a fixed cell, 4 runs (cell with vacuum): from 16 s (12 atoms, 121 k-points, 4 steps) to 2.2 min (60 atoms, 22 k-points, 6 steps) on 16 vCPUs, summing to 3.7 min.", "r²SCAN single point, 4 runs: from 25 s (6 atoms, 2,023 k-points) to 73 s (12 atoms, 289 k-points, cell with vacuum) on 4 vCPUs (Intel Xeon), summing to 3.2 min.", "r²SCAN single point, 4 runs: from 18 s (12 atoms, 1,020 k-points) to 97 s (60 atoms, 51 k-points, cell with vacuum) on 16 vCPUs (Intel Xeon), summing to 4.5 min.", "Together these used 3.8 vCPU-hours.", "These runs were for 4 cuts of its faces together."]}}